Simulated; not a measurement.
{"formula": "Nb6Mo3Ru", "space_group": "P2_1/m", "property": "electric field gradients and quadrupole couplings", "method": {"name": "r²SCAN", "program": "dft", "known_error": "In our tests on 74 crystals, 83 quadrupole couplings of various elements lay typically 10% from the measured ones, and within 25% four times in five, though small ones can be far off."}, "notes": ["The gradients are for atoms at rest. Vzz is the tensor's principal value of largest size. A coupling is the size of eQVzz/h, for the isotope's tabulated quadrupole moment Q (Stone, IAEA, INDC(NDS)-0833, 2021). A site's number counts its element's sites in the structure's order."], "caution": "Some of these results are doubtful; see the notes after them.", "structure": {"cell": {"a": 7.898, "b": 4.558, "c": 9.664, "beta": 105.91}, "sites": [["Nb", "2e", 0.0461, 0.25, 0.3985], ["Nb", "2e", 0.252, 0.25, 0.9971], ["Nb", "2e", 0.3505, 0.25, 0.2971], ["Nb", "2e", 0.4469, 0.25, 0.6025], ["Nb", "2e", 0.6512, 0.25, 0.1966], ["Nb", "2e", 0.8541, 0.25, 0.8047], ["Mo", "2e", 0.1519, 0.25, 0.7012], ["Mo", "2e", 0.7483, 0.25, 0.5006], ["Mo", "2e", 0.949, 0.25, 0.1001], ["Ru", "2e", 0.5495, 0.25, 0.9021]], "relaxed_in": "r²SCAN", "starting_structure": "a calculated one from the Alexandria database"}, "values": {"sites": {"Nb1": {"Vzz_1e21_V_per_m2": 0.85, "asymmetry": 0.08, "Vzz_axis": "at 51° to its shortest bond (to Mo)", "isotope": "93Nb", "quadrupole_coupling_size_MHz": 6.57, "highest_NQR_line_MHz": 1.09}, "Nb2": {"Vzz_1e21_V_per_m2": 2.21, "asymmetry": 0.32, "Vzz_axis": "along its bonds to Mo and Nb", "isotope": "93Nb", "quadrupole_coupling_size_MHz": 17.1, "highest_NQR_line_MHz": 2.83}, "Nb3": {"Vzz_1e21_V_per_m2": -2.66, "asymmetry": 0.37, "Vzz_axis": "at 61° to its shortest bond (to Nb)", "isotope": "93Nb", "quadrupole_coupling_size_MHz": 20.6, "highest_NQR_line_MHz": 3.4}, "Nb4": {"Vzz_1e21_V_per_m2": -1.39, "asymmetry": 0.3, "Vzz_axis": "at 17° to its shortest bond (to Mo)", "isotope": "93Nb", "quadrupole_coupling_size_MHz": 10.8, "highest_NQR_line_MHz": 1.78}, "Nb5": {"Vzz_1e21_V_per_m2": 2.1, "asymmetry": 0.34, "Vzz_axis": "along its bonds to Mo and Nb", "isotope": "93Nb", "quadrupole_coupling_size_MHz": 16.3, "highest_NQR_line_MHz": 2.68}, "Nb6": {"Vzz_1e21_V_per_m2": -1.57, "asymmetry": 0.76, "Vzz_axis": "at 20° to its shortest bond (to Mo)", "isotope": "93Nb", "quadrupole_coupling_size_MHz": 12.1, "highest_NQR_line_MHz": 1.92}, "Mo1": {"Vzz_1e21_V_per_m2": 2.76, "asymmetry": 0.45, "isotope": "95Mo", "quadrupole_coupling_size_MHz": 1.47, "highest_NQR_line_MHz": 0.424}, "Mo2": {"Vzz_1e21_V_per_m2": null}, "Mo3": {"Vzz_1e21_V_per_m2": 1.92, "asymmetry": 0.17, "isotope": "95Mo", "quadrupole_coupling_size_MHz": 1.02, "highest_NQR_line_MHz": 0.305}, "Ru": {"Vzz_1e21_V_per_m2": -1.13, "asymmetry": 0.5, "isotope": "101Ru", "quadrupole_coupling_size_MHz": 12.6, "highest_NQR_line_MHz": 3.62}}}, "ground_state": {"method": "r²SCAN", "program": "dft", "energy_above_hull_meV_per_atom": 7, "magnetic_order": "none"}, "notes_on_the_results": {"notes": ["In 10²¹ V/m², Vzz comes out as −0.34 (asymmetry 0.26) at Mo2. That isn't given as a value, since it changes much with the k-points.", "At Nb1, a coarser mesh of k-points changes the gradient by 9%.", "At Nb4, a coarser mesh of k-points changes the gradient by 10%.", "At Nb5, a coarser mesh of k-points changes the gradient by 7%.", "At Nb6, a coarser mesh of k-points changes the gradient by 6%.", "By Löwdin's projections, Nb2's d orbitals hold 4.21 electrons, and dxy + dx²−y² − (dxz + dyz)/2 − dz² is −0.11, with z along the axis of Vzz; Nb3's d orbitals hold 4.41 electrons, and dxy + dx²−y² − (dxz + dyz)/2 − dz² is 0.00, with z along the axis of Vzz; Nb5's d orbitals hold 4.20 electrons, and dxy + dx²−y² − (dxz + dyz)/2 − dz² is −0.10, with z along the axis of Vzz. These counts move charge from anions to cations, so they compare only between sites with like neighbours, and to about 0.03 electron. A positive imbalance makes Vzz more positive, but uneven p orbitals, which aren't counted, often outweigh it.", "At Mo1, Mo3 and Ru, a coarser mesh of k-points may change the gradient by up to a quarter, or by 0.04 × 10²¹ V/m² where it is small."]}, "run_times": {"this_property": ["r²SCAN single point with electric field gradients, 2 runs (20 atoms): 26 s (270 k-points) and 31 s (540 k-points) on 16 vCPUs (AMD EPYC).", "r²SCAN single point (20 atoms, 270 k-points): 34 s on 16 vCPUs (AMD EPYC).", "Together these used 24 vCPU-minutes."]}}